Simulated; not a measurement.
{"formula": "K2PdTe3O12", "space_group": "R-3m", "property": "spin–orbit splittings at the band edges", "method": {"name": "r²SCAN with spin–orbit coupling", "program": "dft", "known_error": "In our tests on 11 semiconductors with no atom heavier than tellurium, r²SCAN's split-off energies were typically 5% under the measured ones (in Carrier and Wei, arXiv:cond-mat/0403409), while its gaps are usually too narrow, and its spin splittings have had only one test against measurement (Sakano et al., arXiv:1205.3005)."}, "notes": ["The bands, and so the gap, were made self-consistent with spin–orbit coupling, with no atom moved.", "The crystal has an inversion, which with time reversal keeps every level twofold, so no band's spins are split.", "Coordinates of k are in the reciprocal axes of the conventional cell.", "The remaining notes are on the crystal's structure and ground state.", "In our tests on compounds of Rh, Ir, Pd, Pt or Au with oxygen or a halogen, the gap in r²SCAN was typically 30 to 50% narrower than HSE06's, which may itself be too wide."], "values": {"r²SCAN_gap_without_the_coupling_eV": 1.74, "r²SCAN_gap_with_the_coupling_eV": 1.7, "valence_top_at": "Γ", "conduction_bottom_at": "near k = (0.39, 0, 0.89)", "valence_spin_splitting_meV": 0, "valence_spin_splitting_coefficient_α_eV_Å": 0, "conduction_spin_splitting_meV": 0, "conduction_spin_splitting_coefficient_α_eV_Å": 0}, "structure": {"cell": {"a": 7.202, "c": 17.04}, "sites": [["K", "6c", 0, 0, 0.3709], ["Pd", "3a", 0, 0, 0], ["Te", "9d", 0.5, 0, 0.5], ["O", "18h", 0.1314, 0.8686, 0.1902], ["O", "18h", 0.1379, 0.8621, 0.942]], "relaxed_in": "r²SCAN", "starting_structure": "a guess, made by putting other elements into another crystal's structure, and relaxing or resizing it with learned potentials"}, "ground_state": {"method": "r²SCAN", "program": "dft", "energy_above_hull_meV_per_atom": 0, "magnetic_order": "none"}, "notes_on_the_results": {"notes": ["Without the coupling, neither edge is a threefold level that lies clear of the other bands, so no split-off energy is given."]}, "run_times": {"this_property": ["r²SCAN+SOC single point with band energies (18 atoms, 50 k-points, with a search for the band edges over many further k-points): 17 s on 16 vCPUs (AMD EPYC)."]}}